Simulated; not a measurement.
{"formula": "TaRhZn", "space_group": "P6_3/mmc", "property": "orbital make-up of the electronic states", "method": {"name": "r²SCAN, with Löwdin's projections of the states", "program": "our DFT code", "known_error": "In our tests on 61 crystals, our DFT code and VASP agreed within 0.05 eV on a centre and 1 point on a share nine times in ten, but another choice of orbitals often changes a share by 10 to 60% of itself, and typically moves a centre by 0.1 eV, or by 0.3 for an early metal's d and 0.7 for a metal's p."}, "notes": ["Our DFT code projects the states on free atoms' orbitals, made orthogonal by Löwdin's method, and our own script averages over energy, so counts and shares are approximate.", "A shell's centre is the mean energy of the middle 80% of its filled states, over all its element's atoms, and its marks are the means around their 10% and 90% points. Its count includes its share of the bonds, so a formally empty shell has one too.", "In our tests against measurement (in arXiv:1505.05245 and arXiv:2007.11150), r²SCAN put the d states of Zn and Cd 1.6 to 3.2 eV too high.", "Energies are from the Fermi level, and states are counted down to −12 eV, or −17 for Ta 5d and Zn 3d. A shell may have gaps between its marks, so its centre is a mean and needn't be a level. Weight in a distant band can pull a mark far out, and the centre too.", "Densities of states are of both spins, and are converged to about 5%, except beside narrow peaks and in dips. Those at the Fermi level are averaged over about 0.1 eV, so beside a steep edge they take in its tail.", "The rest of the states lies in shells that aren't named, such as most elements' outer s, or in no orbital, as between the atoms. Most metals' empty p shells aren't projected on, so their neighbours' counts and shares take in part of that weight.", "These states are calculated without spin–orbit coupling, which would split Ta 5d."], "values": {"filled_shells": {"Ta 5d": {"electrons_per_atom": 4.2, "centre_eV": -2.47, "lower_mark_eV": -5.6, "upper_mark_eV": -0.4}, "Rh 4d": {"electrons_per_atom": 8.5, "centre_eV": -2.69, "lower_mark_eV": -4.9, "upper_mark_eV": -1.0}, "Zn 3d": {"electrons_per_atom": 9.9, "centre_eV": -7.24, "lower_mark_eV": -7.4, "upper_mark_eV": -6.6}}, "states_at_the_fermi_level_per_eV_per_atom": 0.63, "mean_states_per_eV_per_atom_in_ranges_from_the_fermi_level": {"−1.5 to 0 eV": 0.81, "−0.3 to 0 eV": 0.74, "0 to 0.3 eV": 0.45, "0 to 1.5 eV": 0.38}, "shares_at_the_fermi_level_percent": {"Ta 5d": 56, "Rh 4d": 28, "Zn 3d": 1, "the rest": 16}, "states_at_the_fermi_level_per_eV_per_atom_of_its_element": {"Ta 5d": 1.05, "Rh 4d": 0.53, "Zn 3d": 0.013}}, "structure": {"cell": {"a": 4.387, "c": 5.329}, "sites": [["Ta", "2a", 0, 0, 0], ["Rh", "2c", "1/3", "2/3", 0.25], ["Zn", "2d", "1/3", "2/3", 0.75]], "relaxed_in": "r²SCAN", "starting_structure": "a calculated one from the Alexandria database"}, "ground_state": {"method": "r²SCAN", "program": "our DFT code", "energy_above_hull_meV_per_atom": 89, "magnetic_order": "none"}, "notes_on_the_results": {"notes": ["Within 1.5 eV of the Fermi level the density of states, per eV and atom and averaged over about 0.1 eV, is highest (0.90) at −1.30 eV. Within 1.5 eV of the Fermi level it is lowest (0.28) at +0.90 eV."]}, "run_times": {"this_property": ["Our DFT code, r²SCAN single point with density of states (6 atoms, 567 k-points, 3,757-point k-mesh for the density of states): 32 s on 4 vCPUs (AMD EPYC)."]}}